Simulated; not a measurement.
{"formula": "AgCuTiTe3", "space_group": "C2/m", "property": "electric field gradients and quadrupole couplings", "method": {"name": "r²SCAN+rVV10", "program": "dft", "known_error": "In our tests on 74 crystals, 83 quadrupole couplings of various elements lay typically 10% from the measured ones, and within 25% four times in five, though small ones can be far off."}, "notes": ["The gradients are for atoms at rest. Vzz is the tensor's principal value of largest size. A coupling is the size of eQVzz/h, for the isotope's tabulated quadrupole moment Q (Stone, IAEA, INDC(NDS)-0833, 2021). A site's number counts its element's sites in the structure's order.", "Spin–orbit coupling is left out, which can move the gradients at and beside Te. In our tests it moved some heavy elements' by next to nothing, and Bi's in Bi₂Se₃ by over half.", "The remaining notes are on the crystal's structure and ground state.", "r²SCAN+rVV10 puts Cu's and Ag's filled d levels too high, so such a compound's gap is typically 0.6 to 1.1 eV too narrow, and can close."], "values": {"sites": {"Ag": {"Vzz_1e21_V_per_m2": 3.2, "asymmetry": 0.63}, "Cu": {"Vzz_1e21_V_per_m2": 2.61, "asymmetry": 0.67, "Vzz_axis": "at 76° to its shortest bond (to Te)", "isotope": "63Cu", "quadrupole_coupling_size_MHz": 13.9, "highest_NQR_line_MHz": 7.46}, "Ti": {"Vzz_1e21_V_per_m2": -3.22, "asymmetry": 0.12, "isotope": "49Ti", "quadrupole_coupling_size_MHz": 19.2, "highest_NQR_line_MHz": 4.11}, "Te1": {"Vzz_1e21_V_per_m2": 13.2, "asymmetry": 0.24}, "Te2": {"Vzz_1e21_V_per_m2": -12.9, "asymmetry": 0.1}, "Te3": {"Vzz_1e21_V_per_m2": -18.3, "asymmetry": 0.52}}}, "structure": {"cell": {"a": 20.489, "b": 4.057, "c": 7.108, "beta": 94.46}, "sites": [["Ag", "4i", 0.0394, 0, 0.172], ["Cu", "4i", 0.283, 0, 0.5709], ["Ti", "4i", 0.3513, 0, 0.9276], ["Te", "4i", 0.0981, 0, 0.8376], ["Te", "4i", 0.2461, 0, 0.2107], ["Te", "4i", 0.4094, 0, 0.606]], "relaxed_in": "r²SCAN+rVV10", "starting_structure": "a calculated one, made by putting other elements into a structure from the Materials Project or the Crystallography Open Database and relaxing it with the learned potential PET-OMat"}, "ground_state": {"method": "r²SCAN+rVV10", "program": "dft", "energy_above_hull_meV_per_atom": 37, "magnetic_order": "none"}, "notes_on_the_results": {"notes": ["By Löwdin's projections, Cu's d orbitals hold 9.80 electrons, and dxy + dx²−y² − (dxz + dyz)/2 − dz² is +0.04, with z along the axis of Vzz. These counts move charge from anions to cations, so they compare only between sites with like neighbours, and to about 0.03 electron. A positive imbalance makes Vzz more positive, but uneven p orbitals, which aren't counted, often outweigh it."]}, "run_times": {"this_property": ["r²SCAN+rVV10 single point with electric field gradients (12 atoms, 144 k-points): 13 s on 16 vCPUs (AMD EPYC).", "r²SCAN+rVV10 single point (12 atoms, 144 k-points): 14 s on 16 vCPUs (AMD EPYC).", "Together these used 7.2 vCPU-minutes."]}}